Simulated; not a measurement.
{"formula": "La2(SO4)3", "space_group": "C2/c", "property": "electronic permittivity and Born charges", "method": {"name": "HSE06 perturbation theory, with the ions held, on the structure from r²SCAN", "program": "dft", "known_error": "In our tests of HSE06 on 19 crystals without moments, the electronic permittivity was typically 2% from the measured one, and at worst 35% too low."}, "notes": ["The indices and the reflectance, at normal incidence, hold well below the gap and above the vibrations, and the polarisability is by Clausius and Mossotti's relation. A single permittivity is a mean over directions, and the single index and the reflectance follow from the mean electronic permittivity. The principal indices are listed lowest first, and the birefringence is their spread.", "Tensors have x along a and y in the plane of a and b, and a Born tensor is that of the atom at its site's listed position, with a row for each direction of the field. An element's sites are numbered in the structure's order.", "The structure's stability wasn't tested in HSE06.", "The remaining notes are on the crystal's structure and ground state.", "The gap in r²SCAN is typically 20 to 30% too narrow, by our tests."], "caution": "The crystal's structure or ground state is in some doubt; see the notes after the results.", "structure": {"cell": {"a": 21.869, "b": 6.804, "c": 7.08, "beta": 107.32}, "sites": [["La", "8f", 0.1316, 0.1497, 0.1309], ["S", "4e", 0, 0.1637, 0.25], ["S", "8f", 0.1837, 0.3131, 0.6792], ["O", "8f", 0.0218, 0.2818, 0.1092], ["O", "8f", 0.0554, 0.0353, 0.3526], ["O", "8f", 0.1482, 0.4978, 0.6266], ["O", "8f", 0.1532, 0.1897, 0.8024], ["O", "8f", 0.1776, 0.193, 0.4997], ["O", "8f", 0.2494, 0.1505, 0.2117]], "relaxed_in": "r²SCAN", "starting_structure": "a guess, made by putting other elements into another crystal's structure, and relaxing or resizing it with learned potentials"}, "values": {"electronic_permittivity": 2.63, "refractive_index": 1.62, "principal_refractive_indices": [1.601, 1.618, 1.646], "birefringence": 0.045, "reflectance_below_the_gap": 0.056, "electronic_polarisability_Å3_per_formula_unit": 21.1, "electronic_permittivity_tensor": [[2.71, 0, -0.01], [0, 2.62, 0], [-0.01, 0, 2.56]], "born_charges_e": [{"site": "La", "mean": 4.34, "tensor": [[4.58, 0.23, -0.1], [0.42, 4.22, 0.25], [0.01, 0.31, 4.22]]}, {"site": "S1", "mean": 3.63, "tensor": [[4.92, 0, -0.21], [0, 2.75, 0], [0.58, 0, 3.22]]}, {"site": "S2", "mean": 3.98, "tensor": [[3.74, 0.33, 0.35], [0.01, 4.48, -0.15], [-0.26, 0.12, 3.7]]}, {"site": "O1", "mean": -1.45, "tensor": [[-2.19, -0.23, 0.53], [-0.21, -1.0, 0.3], [0.3, 0.3, -1.17]]}, {"site": "O2", "mean": -1.76, "tensor": [[-2.3, 0.74, -0.53], [0.47, -1.26, 0.61], [-0.65, 0.76, -1.71]]}, {"site": "O3", "mean": -1.72, "tensor": [[-1.13, 0.61, -0.14], [0.78, -3.1, 0.32], [-0.06, 0.2, -0.94]]}, {"site": "O4", "mean": -1.84, "tensor": [[-1.57, -0.66, 0.69], [-0.67, -1.98, 0.37], [0.81, 0.35, -1.98]]}, {"site": "O5", "mean": -1.74, "tensor": [[-1.01, -0.13, 0.1], [-0.06, -1.69, -0.64], [0.16, -0.66, -2.53]]}, {"site": "O6", "mean": -1.62, "tensor": [[-2.6, -0.25, -0.79], [-0.28, -1.05, -0.12], [-0.59, -0.11, -1.2]]}]}, "ground_state": {"method": "r²SCAN", "program": "dft", "energy_above_hull_meV_per_atom": 0, "magnetic_order": "none"}, "notes_on_the_results": {"notes": ["The remaining notes are on the crystal's structure and ground state.", "Learned potentials relaxed some other structures of this formula and put them higher, and DFT didn't calculate them, so one may still be lower."]}, "run_times": {"this_property": ["HSE06 single point (34 atoms, 6 k-points): 26 s on 16 vCPUs (Intel Xeon).", "HSE06 DFPT permittivity and Born charges with their ground state (34 atoms, 6 k-points, further k-points of its own for the field's response): 2.8 min on 16 vCPUs (Intel Xeon).", "Together these used 52 vCPU-minutes."]}}